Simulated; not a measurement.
{"formula": "Ca2MgBiSb", "space_group": "Cmc2_1", "property": "large polarons", "method": {"name": "r²SCAN+rVV10, by Fröhlich's model and Feynman's solution of it, from the band masses, the Born charges and the vibrations at Γ, with the response to a field in r²SCAN", "program": "dft", "known_error": "In our tests on six simple semiconductors and halides, the electrons' coupling lay within 20% of the value that follows from measurements in five (listed by Devreese, arXiv:cond-mat/0004497) and was half of it in CuCl (whose measured phonon we took from memory), and holes, edges of d or f bands and compounds of Pb, Bi or Po weren't tested."}, "notes": ["Spin–orbit coupling is left out. Where an edge is made of the levels of Bi or Sb, other than s levels, it can change that carrier's mass severalfold, and the other values change with the mass.", "Masses are in electron masses, at the polar phonons' energy from each band edge, and α is the Fröhlich coupling. The model leaves out short-range forces, which can trap a carrier whatever its α.", "Here k is in the reciprocal vectors of the cell that is given.", "The remaining notes are on the crystal's structure and ground state.", "The ground state's two gaps alone don't show whether spin–orbit coupling has inverted the bands.", "Without spin–orbit coupling, the gap in r²SCAN+rVV10 of a compound of Pb, Bi or Po can be far wider than the real one, as it is in PbTe and Bi₂Te₃.", "With spin–orbit coupling a gap in r²SCAN+rVV10 is usually too narrow, unless the bands are inverted, so it needn't be nearer the real one than the gap without."], "caution": "Some of these results are doubtful; see the notes after them.", "values": {"electron_frohlich_coupling": 0.764, "electron_polaron_binding_meV": 15, "electron_polaron_mass_m_e": 0.36, "hole_frohlich_coupling": 0.593, "hole_polaron_binding_meV": 13, "hole_polaron_mass_m_e": 0.25, "mean_longitudinal_polar_phonon_meV": 20}, "structure": {"cell": {"a": 4.685, "b": 17.576, "c": 7.301}, "sites": [["Ca", "4a", 0, 0.0218, 0], ["Ca", "4a", 0, 0.1953, 0.3023], ["Mg", "4a", 0, 0.4012, 0.1681], ["Bi", "4a", 0, 0.1784, 0.777], ["Sb", "4a", 0, 0.4356, 0.7814]], "relaxed_in": "r²SCAN+rVV10", "starting_structure": "a calculated one from the Open Quantum Materials Database"}, "ground_state": {"method": "r²SCAN+rVV10", "program": "dft", "energy_above_hull_meV_per_atom": 0, "magnetic_order": "none"}, "notes_on_the_results": {"notes": ["ε∞ is 10.32 and ε₀ is 19.5, and 1/ε∞ − 1/ε₀, as a mean over directions, is 0.0449. The longitudinal polar modes that screen most lie between 10 and 32 meV. One mean stands for them only roughly.", "Electrons, at the zone-boundary point k = (0, 1, 0): the conductivity mass is 0.30, and α uses ⟨√m⟩² = 0.39. Summed over the polar modes, α is 0.76, and with a mean phonon of 20 meV the length √(ħ/2mω) is 22.3 Å. The polaron is bound by 15.3 meV, and its mass is 0.36. With the band's anisotropy, the coupling is taken to add to the polaron's mass as α = 0.95 would in a round band. By direction and band, the masses run from about 0.13 to 0.89 or more, so one mass stands for them only roughly.", "Holes, at Γ: the conductivity mass is 0.22, and α uses ⟨√m⟩² = 0.28. Summed over the polar modes, α is 0.59, and with a mean phonon of 21 meV the length √(ħ/2mω) is 25.1 Å. The polaron is bound by 12.7 meV, and its mass is 0.25. With the band's anisotropy, the coupling is taken to add to the polaron's mass as α = 0.90 would in a round band. By direction and band, the masses run from about 0.091 to 0.80 or more, so one mass stands for them only roughly.", "With so narrow a calculated gap, ε∞ and a light band's mass can be far off, and the polarons' values with them.", "Spin–orbit coupling more than halves the gap in r²SCAN+rVV10, so these values, which leave it out, may be far off."]}, "run_times": {"this_property": ["r²SCAN+rVV10 finite-difference Γ-point phonons with their ground state (10 atoms, 120 k-points): 1.8 min on 16 vCPUs (AMD EPYC).", "r²SCAN DFPT permittivity and Born charges with their ground state (10 atoms, 120 k-points, 360-point k-mesh for the density and further k-points of its own for the field's response): 82 s on 16 vCPUs (AMD EPYC).", "r²SCAN+rVV10 single point with band energies, 2 runs (10 atoms, 120 k-points, bands at 56 k-points): 13 s each on 16 vCPUs (AMD EPYC).", "Together these used 58 vCPU-minutes."]}}